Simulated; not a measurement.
{"title": "Solution and diffusion of B in amorphous TaN", "host": "amorphous TaN", "guest": "B", "method": "Plane-wave PAW DFT in VASP 6.6.1, as means over periodic cells of 100 to 120 atoms that learned potentials quenched. The learned potential PET-MAD-S 1.6 mapped the guest's sites and hops. r²SCAN chose among them, and relaxed the lowest site and the highest saddle. PBEsol and RPBE are single points on those structures, scaled to their own volumes of the host, and may themselves prefer others. The searches, relaxations and vibrations used 400 eV, the k-point (¼, ¼, ¼), Gaussian smearing of 0.15 eV and, for most elements, cheaper PAW files. The final single points used 500 eV, a shifted 2×2×2 mesh and smearing of 0.1 eV, extrapolated to none, with the files B_GW, N_GW_new, Ta_pv. Atoms were moved without spin. r²SCAN's final run was repeated from starting moments for the glass alone, and for another structure if that or a rough test of its own gained over 0.01 eV. The lower counts, and the other methods have no spin. r²SCAN favours moments, so a few μB in a cell needn't mean that the real glass is magnetic. The potential's own forces on the glass alone were subtracted from it, and we added weak springs against the glass's rearrangements, which it puts too low. Sites and tops were ranked by DFT's single points, less the potential's estimate of their further relaxation, and it also chose the steps of DFT's relaxations. The highest saddle was converged on DFT's forces, has a negative curvature along its mode, and was relaxed to both sides. The energies of the other sites and tops are r²SCAN's single points at structures that the potential relaxed, and so are too high, and can lie over the converged saddle. The chain's neighbours and jumps are all the potential's, and its sample of places is spread evenly over the potential's ranking.", "lab_check": "This sort of case hasn't been checked against measurements. For H in metallic glasses, the same calculation mostly gave barriers that were too high, by 30 to 80%, and too low a D.", "known_errors": "Six cells with H, O or F were repeated in r²SCAN in four ways: on a 3×3×3 mesh, at 600 eV with more exact PAW files, relaxed on the final settings, and in a second program (our DFT code). The activation energy of diffusion moved by at most 0.08 eV or 6%, and the solution energy by at most 0.03 eV or 14% for H, and 0.11 eV or 3% for O and F. The search can err by more. A harder map, from another seed, changed neither energy in three cells with H. In six with O or F it left the solution energy alone, and changed the activation energy by −7 to +3%, or once by −13% through a fall of the glass's own. In three with Cl it moved the solution energy by −0.9 to +0.2 eV (up to 70%), and the activation energy by −8 to +39%. Relaxing four more sites in DFT gave a lower total energy in 2 of 12 cells with O or F, by 8 and 24% of the activation energy, perhaps through falls of the glass's own. No other guest had these tests. They came before a further search, with the guest in each host atom's place, which a cell names if it had it. Between the cells of one glass, the activation energy of diffusion has a standard deviation of about 15%. The solution energy's is 0.06 eV for H in alloys and 0.2 eV in nitrides and carbides (of a typical 0.4 eV), 0.2 to 0.3 eV for N, O and F (about 10%), 0.3 to 0.4 eV for B, C and Cl (35 to 50%), and 0.2, 0.45 and 0.7 eV for He, S and Ar (about 20%). Br's is 0.7 eV, as large as its typical value. A smaller difference between two hosts may be chance.", "the_host": {"cells": "3 periodic cells with no surface, chosen from four or five for a low energy and no strong Bragg peak, though so small a cell can be partly ordered or demixed. Learned potentials quenched them from the melt (NEP89, under 1 GPa, at about 600 K/ps; PET-MAD-S 1.6 at about 300 K/ps), with springs to keep hot anions from pairing. The learned PET-MAD-S 1.6 annealed each briefly and kept whichever of 430 or more local disturbances, swaps of unlike atoms among them, lowered it, and r²SCAN relaxed it to about zero stress, in our DFT code, which also gave its density and modulus. Such a glass can still settle further, and a deposited film can be more porous, less pure or crystalline.", "atoms_in_a_cell": {"N": 56, "Ta": 56}, "density_g_cm3": 13.41, "rough_bulk_modulus_GPa": 250.0}, "definitions": "The guest is one added, neutral atom in a cell of fixed size. No atom is taken out, so a slow reaction with the film could end lower. Its solution energy is that of the lowest site found, over the glass and one atom's share of α-rhombohedral B, in the same method. The activation energy of permeation is that of the highest saddle on the lowest chain of hops found that repeats without end, in whichever direction is easiest, from the same zero, and can be negative. That of diffusion is the difference of the two. Both are for a dilute guest that has found the lowest site, with no pores, surfaces or other guests, and none of the three includes vibrations. A chain restores the glass once in each period, so any easier way that leaves it changed, as by trading places with its atoms, is missed. Sites at which the potential shows that the glass has had a fall of its own aren't used. Where DFT still finds that the glass's moves at the site or the saddle lower it without the guest, that energy counts from the lower glass. The guest's own damage can hide such a fall, and none is taken out of the total energies of the chain and the other places. Vibrations are the guest's own, harmonic, with the host held, and at the saddle the two highest count. All three can be real there, since the unstable mode also moves the host. A zero-point term is to be added to its energy. D can be off by several orders of magnitude, and by most when cold. It's the chain's mean squared jump times the quantum harmonic rate from the lowest site over the highest saddle, with no tunnelling, no other sites filled and no other saddles. Its mean over the cells is geometric. A partial volume comes from the rise in pressure and the host's rough bulk modulus, and so does the estimated change at a relaxed volume, which isn't included in any value. Neighbours are at most 15% farther than the nearest atom, or 28% once each distance is divided by the sum of the two covalent radii. atoms_near gives the x, y and z from the guest, in Å, of the atoms within 3.4 Å. Charges are Bader's.", "means_over_the_cells": {"solution_energy_eV": {"r²SCAN": -0.69, "PBEsol": -0.6, "RPBE": -0.64}, "activation_energy_of_permeation_eV": {"r²SCAN": 2.69, "PBEsol": 2.53, "RPBE": 2.42}, "activation_energy_of_diffusion_eV": {"r²SCAN": 3.38, "PBEsol": 3.13, "RPBE": 3.06}, "zero-point_terms_eV": {"r²SCAN": {"activation_energy_of_diffusion": -0.03}}, "log10_of_D_in_m²_per_s": {"25 °C": {"r²SCAN": -63.6, "PBEsol": -59.4, "RPBE": -58.2, "spread": 5.3}, "100 °C": {"r²SCAN": -52.1, "PBEsol": -48.8, "RPBE": -47.8, "spread": 4.3}, "400 °C": {"r²SCAN": -31.8, "PBEsol": -30.0, "RPBE": -29.4, "spread": 2.4}}}, "methods_agree_on_the_sign_of": {"solution_energy": true, "activation_energy_of_permeation": true}, "methods'_spread_as_a_%_of_the_activation_energy_of_diffusion": 9, "by_cell": {"cell 1": {"search": "On the potential, 220 starts, 100 shakes of the lower sites and 625 rough paths gave sites at 135 places over 1 Å apart, and 66 saddles. No saddles were found to join 19 of the paths that were refined, which count by their highest points. Of its 234 minima, 1 wasn't used, as the glass there had made a move that, on the potential, also lowers it without the guest. In its further search for the lowest site, 1445 starts had the guest in a host atom's place, and that atom in a hole beside it.", "activation_energy_of_permeation_eV": {"r²SCAN": 2.69, "PBEsol": 2.2, "RPBE": 2.34}, "activation_energy_of_diffusion_eV": {"r²SCAN": 3.54, "PBEsol": 2.91, "RPBE": 3.09}, "r²SCAN": {"lowest_site": {"neighbours_Å": "Ta 2.13, Ta 2.14, Ta 2.20, Ta 2.27, Ta 2.31, Ta 2.42", "charge_e": -1.67, "cell's_moment_μB": {"with_the_guest": 0.0, "glass_alone": 0.0}, "wavenumbers_per_cm": "540, 706, 846", "partial_volume_Å³": 6.6, "estimated_change_at_a_relaxed_volume_eV": -0.09, "host's_largest_move_Å": "N 3.80", "without_the_guest": "the glass relaxes to another state, at -0.46 eV on the searches' settings", "atoms_near": "Ta 1.82 -1.04 -0.38; Ta -1.65 1.35 -0.13; Ta -1.37 -1.72 0.21; Ta 1.18 1.73 -0.86; Ta 0.01 0.40 2.27; Ta -0.39 -0.25 -2.38; N 1.71 0.25 -2.23; N 2.70 0.93 0.20; N 0.98 -2.78 0.59; N -0.45 2.97 -0.18; N -3.06 -0.28 0.14; N -1.70 1.67 1.98; N -1.97 1.24 -2.14; N -1.67 -2.08 -1.82"}, "highest_saddle": {"neighbours_Å": "N 1.39, Ta 2.13, Ta 2.33, Ta 2.36", "charge_e": 0.07, "cell's_moment_μB": {"with_the_guest": 0.0, "glass_alone": 0.0}, "wavenumbers_per_cm": "212, 558, 1093", "partial_volume_Å³": 6.1, "estimated_change_at_a_relaxed_volume_eV": -0.05, "host's_largest_move_Å": "N 1.32", "without_the_guest": "the glass relaxes to another state, at +0.05 eV on the searches' settings", "atoms_near": "N -1.16 -0.72 0.25; Ta 1.12 1.80 0.22; Ta -1.85 1.34 0.47; Ta 1.16 -0.65 -1.94; N 2.13 1.25 -1.50; N 2.51 0.50 1.41; N -0.27 -2.40 -1.66; Ta -1.80 -1.22 2.07; N -0.62 2.48 1.59; Ta 1.23 -0.43 2.72; Ta -2.37 -1.44 -1.21; N 2.63 -1.68 -0.82"}, "total_energies_over_the_lowest_site's_on_the_searches'_settings_eV": {"an_even_sample_of_the_places": [["1 N, 6 Ta", 2.22], ["1 N, 5 Ta", 2.77], ["1 N, 5 Ta", 2.94], ["1 N, 4 Ta", 3.46], ["3 N, 4 Ta", 3.26], ["1 N, 5 Ta", 3.48], ["1 N, 5 Ta", 3.47], ["3 N, 5 Ta", 4.11], ["1 N, 5 Ta", 4.21], ["3 N, 4 Ta", 5.44]], "one_period_of_the_chain": [{"from": "1 N, 5 Ta", "site_eV": 2.88, "jump_Å": 2.0, "through": "1 N, 3 Ta", "converged_saddle_eV": 3.84}, {"from": "1 N, 6 Ta", "site_eV": 3.35, "jump_Å": 1.2, "through": "1 N, 5 Ta", "top_eV": 3.24}, {"from": "6 Ta", "site_eV": 2.09, "jump_Å": 0.1, "through": "6 Ta", "top_eV": 2.11}, {"from": "6 Ta", "site_eV": 2.13, "jump_Å": 1.5, "through": "5 Ta", "top_eV": 2.78}, {"from": "6 Ta", "site_eV": 2.51, "jump_Å": 1.8, "through": "3 Ta", "top_eV": 3.46}, {"from": "4 Ta", "site_eV": 3.38, "jump_Å": 2.2, "through": "2 N, 2 Ta", "rough_path's_top_eV": 3.11}, {"from": "2 N, 3 Ta", "site_eV": 3.16, "jump_Å": 0.1, "through": "2 N, 3 Ta", "top_eV": 3.49}, {"from": "2 N, 3 Ta", "site_eV": 3.24, "jump_Å": 1.2, "through": "1 N, 4 Ta", "top_eV": 4.01}, {"from": "1 N, 5 Ta", "site_eV": 3.64, "jump_Å": 0.2, "through": "1 N, 6 Ta", "top_eV": 3.64}, {"from": "1 N, 6 Ta", "site_eV": 3.37, "jump_Å": 0.9, "through": "1 N, 6 Ta", "top_eV": 3.58}, {"from": "1 N, 4 Ta", "site_eV": 3.14, "jump_Å": 0.1, "through": "1 N, 4 Ta", "top_eV": 3.55}, {"from": "1 N, 4 Ta", "site_eV": 3.54, "jump_Å": 2.4, "through": "1 N, 5 Ta", "rough_path's_top_eV": 3.95}, {"from": "2 N, 6 Ta", "site_eV": 1.77, "jump_Å": 1.0, "through": "1 N, 5 Ta", "top_eV": 2.25}, {"from": "1 N, 5 Ta", "site_eV": 2.17, "jump_Å": 1.7, "through": "1 N, 5 Ta", "top_eV": 3.02}, {"from": "1 N, 5 Ta", "site_eV": 2.22, "jump_Å": 0.1, "saddle": "none on the potential"}, {"from": "1 N, 5 Ta", "site_eV": 2.18, "jump_Å": 1.6, "through": "1 N, 4 Ta", "top_eV": 3.56}, {"from": "2 N, 3 Ta", "site_eV": 2.96, "jump_Å": 1.0, "through": "2 N, 3 Ta", "top_eV": 3.15}, {"from": "3 N, 5 Ta", "site_eV": 2.24, "jump_Å": 0.2, "through": "3 N, 5 Ta", "top_eV": 2.32}, {"from": "3 N, 5 Ta", "site_eV": 2.22, "jump_Å": 1.8, "through": "1 N, 4 Ta", "top_eV": 3.87}, {"from": "2 N, 4 Ta", "site_eV": 3.64, "jump_Å": 1.4, "saddle": "none on the potential"}, {"from": "2 N, 5 Ta", "site_eV": 2.91, "jump_Å": 0.1, "through": "1 N, 5 Ta", "top_eV": 3.69}]}}}, "cell 2": {"search": "On the potential, 220 starts, 100 shakes of the lower sites and 808 rough paths gave sites at 138 places over 1 Å apart, and 102 saddles. No saddles were found to join 42 of the paths that were refined, which count by their highest points. In its further search for the lowest site, 1455 starts had the guest in a host atom's place, and that atom in a hole beside it.", "solution_energy_eV": {"r²SCAN": -0.72, "PBEsol": -0.63, "RPBE": -0.68}, "activation_energy_of_permeation_eV": {"r²SCAN": 2.98, "PBEsol": 2.91, "RPBE": 2.6}, "activation_energy_of_diffusion_eV": {"r²SCAN": 3.69, "PBEsol": 3.53, "RPBE": 3.28}, "r²SCAN": {"lowest_site": {"neighbours_Å": "Ta 2.18, Ta 2.21, Ta 2.21, Ta 2.25, Ta 2.30, Ta 2.37", "charge_e": -1.64, "cell's_moment_μB": {"with_the_guest": 0.0, "glass_alone": 0.0}, "wavenumbers_per_cm": "597, 692, 763", "partial_volume_Å³": 7.7, "estimated_change_at_a_relaxed_volume_eV": -0.08, "host's_largest_move_Å": "N 2.96", "without_the_guest": "the glass relaxes to another state, at +0.56 eV on the searches' settings", "atoms_near": "Ta 1.64 0.25 1.41; Ta -1.34 -0.31 -1.73; Ta 0.99 1.45 -1.35; Ta -1.59 -1.13 1.11; Ta -1.25 1.79 0.73; Ta 1.09 -2.04 -0.48; N -1.66 0.62 2.36; N 0.32 2.94 0.25; N -0.52 -2.85 0.64; N 0.46 0.23 -2.97; N -0.45 -2.14 -2.13; N 2.74 1.43 0.14"}, "highest_saddle": {"neighbours_Å": "N 2.03, Ta 2.08, Ta 2.13, Ta 2.26, Ta 2.27, Ta 2.28, Ta 2.53", "charge_e": -1.23, "cell's_moment_μB": {"with_the_guest": 0.0, "glass_alone": 0.0}, "wavenumbers_per_cm": "337, 612, 913", "partial_volume_Å³": 12.6, "estimated_change_at_a_relaxed_volume_eV": -0.17, "host's_largest_move_Å": "N 0.99", "without_the_guest": "the glass relaxes back", "atoms_near": "N 0.72 -0.25 -1.88; Ta -0.02 1.78 1.08; Ta -0.71 -1.67 -1.12; Ta -0.46 1.52 -1.61; Ta -0.11 -1.50 1.70; Ta 2.26 0.22 -0.24; Ta -2.51 0.07 0.31; N -1.97 -0.16 -1.83; N 0.60 -2.70 0.27; N 1.91 0.81 1.86; N -2.05 -1.85 0.63; N -0.40 3.24 -0.33"}, "total_energies_over_the_lowest_site's_on_the_searches'_settings_eV": {"an_even_sample_of_the_places": [["2 N, 4 Ta", 1.69], ["2 N, 4 Ta", 2.09], ["3 N, 4 Ta", 2.69], ["1 N, 6 Ta", 2.91], ["5 Ta", 2.56], ["2 N, 5 Ta", 3.43], ["2 N, 5 Ta", 3.47], ["1 N, 3 Ta", 3.27], ["2 N, 3 Ta", 3.6], ["2 N, 4 Ta", 4.7]], "one_period_of_the_chain": [{"from": "1 N, 5 Ta", "site_eV": 3.61, "jump_Å": 0.7, "through": "1 N, 6 Ta", "converged_saddle_eV": 3.69}, {"from": "6 Ta", "site_eV": 3.76, "jump_Å": 0.1, "through": "6 Ta", "top_eV": 3.72}, {"from": "6 Ta", "site_eV": 3.64, "jump_Å": 1.2, "through": "5 Ta", "top_eV": 3.61}, {"from": "5 Ta", "site_eV": 3.05, "jump_Å": 0.4, "through": "1 N, 5 Ta", "top_eV": 3.23}, {"from": "1 N, 5 Ta", "site_eV": 2.43, "jump_Å": 2.6, "through": "1 N, 3 Ta", "rough_path's_top_eV": 3.26}, {"from": "2 N, 5 Ta", "site_eV": 1.74, "jump_Å": 1.3, "through": "1 N, 4 Ta", "top_eV": 3.1}, {"from": "2 N, 5 Ta", "site_eV": 2.79, "jump_Å": 1.5, "through": "1 N, 4 Ta", "top_eV": 2.63}, {"from": "2 N, 4 Ta", "site_eV": 1.41, "jump_Å": 1.0, "through": "1 N, 6 Ta", "top_eV": 2.04}, {"from": "1 N, 6 Ta", "site_eV": 1.73, "jump_Å": 0.0, "through": "1 N, 6 Ta", "top_eV": 2.38}, {"from": "1 N, 6 Ta", "site_eV": 0.96, "jump_Å": 1.3, "through": "1 N, 4 Ta", "top_eV": 2.07}, {"from": "1 N, 3 Ta", "site_eV": 1.97, "jump_Å": 0.6, "through": "1 N, 4 Ta", "top_eV": 1.96}, {"from": "2 N, 3 Ta", "site_eV": 1.83, "jump_Å": 1.3, "through": "1 N, 4 Ta", "top_eV": 2.43}, {"from": "1 N, 3 Ta", "site_eV": 2.47, "jump_Å": 1.5, "through": "2 N, 4 Ta", "rough_path's_top_eV": 3.29}, {"from": "1 N, 5 Ta", "site_eV": 2.75, "jump_Å": 3.1, "through": "1 N, 5 Ta", "rough_path's_top_eV": 3.76}, {"from": "3 N, 5 Ta", "site_eV": 1.63, "jump_Å": 1.6, "through": "2 N, 4 Ta", "top_eV": 2.81}, {"from": "2 N, 5 Ta", "site_eV": 1.97, "jump_Å": 2.2, "through": "1 N, 3 Ta", "top_eV": 3.45}, {"from": "2 N, 4 Ta", "site_eV": 2.53, "jump_Å": 2.6, "through": "2 N, 5 Ta", "rough_path's_top_eV": 3.02}, {"from": "4 N, 8 Ta", "site_eV": 2.32, "jump_Å": 1.1, "through": "3 N, 6 Ta", "top_eV": 2.69}, {"from": "3 N, 3 Ta", "site_eV": 1.48, "jump_Å": 1.6, "through": "2 N, 5 Ta", "top_eV": 3.7}, {"from": "2 N, 5 Ta", "site_eV": 3.5, "jump_Å": 0.5, "through": "2 N, 4 Ta", "top_eV": 3.84}, {"from": "2 N, 4 Ta", "site_eV": 3.76, "jump_Å": 1.1, "through": "2 N, 2 Ta", "top_eV": 4.02}, {"from": "2 N, 4 Ta", "site_eV": 3.68, "jump_Å": 0.9, "through": "1 N, 4 Ta", "top_eV": 4.03}, {"from": "1 N, 6 Ta", "site_eV": 3.19, "jump_Å": 0.1, "through": "1 N, 6 Ta", "top_eV": 3.14}, {"from": "1 N, 5 Ta", "site_eV": 2.94, "jump_Å": 1.1, "through": "1 N, 5 Ta", "top_eV": 3.59}]}}}, "cell 3": {"search": "On the potential, 220 starts, 100 shakes of the lower sites and 781 rough paths gave sites at 134 places over 1 Å apart, and 86 saddles. No saddles were found to join 19 of the paths that were refined, which count by their highest points. In its further search for the lowest site, 1451 starts had the guest in a host atom's place, and that atom in a hole beside it.", "solution_energy_eV": {"r²SCAN": -0.49, "PBEsol": -0.46, "RPBE": -0.49}, "activation_energy_of_permeation_eV": {"r²SCAN": 2.41, "PBEsol": 2.49, "RPBE": 2.33}, "activation_energy_of_diffusion_eV": {"r²SCAN": 2.9, "PBEsol": 2.95, "RPBE": 2.82}, "r²SCAN": {"lowest_site": {"neighbours_Å": "Ta 2.20, Ta 2.28, Ta 2.28, Ta 2.32, Ta 2.36, Ta 2.41", "charge_e": -1.68, "cell's_moment_μB": {"with_the_guest": 0.0, "glass_alone": 0.0}, "wavenumbers_per_cm": "524, 615, 711", "partial_volume_Å³": 6.2, "estimated_change_at_a_relaxed_volume_eV": -0.06, "host's_largest_move_Å": "N 3.16", "without_the_guest": "the glass relaxes to another state, at +1.01 eV on the searches' settings", "atoms_near": "Ta 0.59 1.89 -0.96; Ta 0.27 -2.11 0.82; Ta -1.93 -0.20 -1.19; Ta -1.51 0.19 1.76; Ta 1.60 0.40 1.68; Ta 0.94 -1.00 -1.98; N 0.17 -0.70 2.72; N 1.57 2.43 0.78; N 0.66 0.90 -2.92; N -0.96 -1.39 -2.70; N -1.20 2.14 2.06; N 2.60 -1.45 1.29; N 1.47 -2.77 -0.83"}, "highest_saddle": {"neighbours_Å": "N 2.02, N 2.09, Ta 2.14, Ta 2.20, Ta 2.21, Ta 2.36, Ta 2.43", "charge_e": -0.75, "cell's_moment_μB": {"with_the_guest": 0.0, "glass_alone": 0.0}, "wavenumbers_per_cm": "219i, 655, 752", "partial_volume_Å³": 6.8, "estimated_change_at_a_relaxed_volume_eV": -0.07, "host's_largest_move_Å": "Ta 0.89", "without_the_guest": "the glass relaxes back", "atoms_near": "N 2.00 0.24 -0.13; N -1.89 -0.87 -0.15; Ta 0.00 -1.98 0.82; Ta -1.32 1.22 -1.28; Ta 1.06 -0.81 -1.77; Ta 1.27 1.45 1.37; Ta -1.72 0.44 1.65; N 0.27 2.67 -0.36; N -0.61 0.01 -2.78; N 1.00 -0.06 2.84; N -0.53 2.07 2.29; N -1.31 -1.69 2.38; N 1.51 -2.78 -1.07"}, "total_energies_over_the_lowest_site's_on_the_searches'_settings_eV": {"an_even_sample_of_the_places": [["1 N, 6 Ta", 0.7], ["1 N, 5 Ta", 1.26], ["1 N, 5 Ta", 2.09], ["1 N, 5 Ta", 2.3], ["3 N, 4 Ta", 2.12], ["1 N, 5 Ta", 2.49], ["2 N, 4 Ta", 3.2], ["3 N, 3 Ta", 3.58], ["1 N, 5 Ta", 3.71], ["2 N, 4 Ta", 4.95]], "one_period_of_the_chain": [{"from": "1 N, 5 Ta", "site_eV": 2.51, "jump_Å": 0.9, "through": "2 N, 5 Ta", "converged_saddle_eV": 3.04}, {"from": "1 N, 5 Ta", "site_eV": 2.82, "jump_Å": 1.4, "through": "1 N, 4 Ta", "top_eV": 3.05}, {"from": "1 N, 4 Ta", "site_eV": 2.33, "jump_Å": 0.8, "through": "1 N, 3 Ta", "rough_path's_top_eV": 2.27}, {"from": "2 N, 3 Ta", "site_eV": 1.97, "jump_Å": 0.4, "through": "2 N, 3 Ta", "top_eV": 1.91}, {"from": "3 N, 4 Ta", "site_eV": 1.59, "jump_Å": 0.7, "through": "2 N, 4 Ta", "top_eV": 1.74}, {"from": "2 N, 4 Ta", "site_eV": 1.34, "jump_Å": 0.9, "through": "2 N, 4 Ta", "top_eV": 2.0}, {"from": "3 N, 3 Ta", "site_eV": 1.85, "jump_Å": 0.6, "through": "2 N, 3 Ta", "top_eV": 2.26}, {"from": "2 N, 3 Ta", "site_eV": 2.13, "jump_Å": 1.4, "through": "1 N, 4 Ta", "top_eV": 2.29}, {"from": "1 N, 4 Ta", "site_eV": 1.68, "jump_Å": 1.1, "through": "2 N, 5 Ta", "top_eV": 1.94}, {"from": "1 N, 5 Ta", "site_eV": 1.18, "jump_Å": 3.3, "through": "1 N, 3 Ta", "rough_path's_top_eV": 3.14}, {"from": "6 Ta", "site_eV": 1.41, "jump_Å": 1.8, "through": "4 Ta", "top_eV": 2.61}, {"from": "6 Ta", "site_eV": 1.57, "jump_Å": 0.5, "through": "5 Ta", "top_eV": 1.59}, {"from": "5 Ta", "site_eV": 1.63, "jump_Å": 2.1, "through": "5 Ta", "converged_saddle_eV": 2.9}, {"from": "4 Ta", "site_eV": 1.17, "jump_Å": 1.7, "through": "4 Ta", "rough_path's_top_eV": 1.24}, {"from": "1 N, 7 Ta", "site_eV": 0.67, "jump_Å": 2.4, "through": "1 N, 6 Ta", "rough_path's_top_eV": 1.39}, {"from": "1 N, 6 Ta", "site_eV": 1.32, "jump_Å": 0.9, "through": "1 N, 5 Ta", "top_eV": 2.43}, {"from": "2 N, 4 Ta", "site_eV": 2.31, "jump_Å": 1.8, "through": "1 N, 3 Ta", "top_eV": 3.17}, {"from": "2 N, 3 Ta", "site_eV": 2.82, "jump_Å": 1.3, "through": "2 N, 4 Ta", "rough_path's_top_eV": 3.02}, {"from": "1 N, 5 Ta", "site_eV": 1.23, "jump_Å": 0.9, "through": "1 N, 4 Ta", "top_eV": 2.81}, {"from": "1 N, 4 Ta", "site_eV": 2.98, "jump_Å": 0.6, "saddle": "none on the potential"}, {"from": "1 N, 6 Ta", "site_eV": 2.48, "jump_Å": 1.5, "through": "2 N, 6 Ta", "top_eV": 2.94}, {"from": "2 N, 4 Ta", "site_eV": 2.55, "jump_Å": 0.9, "through": "1 N, 4 Ta", "top_eV": 3.08}, {"from": "1 N, 5 Ta", "site_eV": 2.96, "jump_Å": 0.2, "saddle": "none on the potential"}]}}}}, "doubts": ["Some of these results are doubtful; see the notes after them."], "notes_on_the_results": {"doubts": ["In cell 1, some or all of the glass's moves at the lowest site lead, without the guest, to a state 0.52 eV lower in r²SCAN. That energy counts from the lower glass, and the values that rest on it are unsure by as much.", "In cell 1, at the lowest site one of the host's N atoms has moved 3.8 Å, to another place. The search can miss lower sites of that sort, and the way to this one wasn't calculated.", "In cell 2, at the lowest site one of the host's N atoms has moved 3.0 Å, to another place. The search can miss lower sites of that sort, and the way to this one wasn't calculated.", "In cell 3, at the lowest site one of the host's N atoms has moved 3.2 Å, to another place. The search can miss lower sites of that sort, and the way to this one wasn't calculated."]}, "run_times": ["r²SCAN relaxation of the glass alone, in VASP, 3 runs (112 atoms): 322 to 523 s each on 16 vCPUs (AMD EPYC, Intel Xeon).", "a map of the guest's sites and hops on the learned potential PET-MAD-S 1.6, 3 runs (113 atoms): 7,116 to 8,295 s each on 32 vCPUs (AMD EPYC, Intel Xeon).", "r²SCAN single points, relaxations and vibrations at the guest's sites, in VASP, 7 runs (113 atoms): 307 to 2,751 s each on 32 vCPUs (AMD EPYC, Intel Xeon).", "final r²SCAN single point without spin, in VASP, 13 runs (112 to 113 atoms): 630 to 1,355 s each on 32 vCPUs (AMD EPYC, Intel Xeon).", "final r²SCAN single point with spin, in VASP, 3 runs (112 atoms): 1,474 to 1,540 s each on 32 vCPUs (AMD EPYC).", "r²SCAN single points with and without spin, in VASP, 10 runs (112 to 113 atoms): 374 to 910 s each on 16 vCPUs (AMD EPYC, Intel Xeon).", "final PBEsol single point without spin, in VASP, 13 runs (112 to 113 atoms): 301 to 459 s each on 32 vCPUs (AMD EPYC, Intel Xeon).", "final RPBE single point without spin, in VASP, 13 runs (112 to 113 atoms): 331 to 594 s each on 32 vCPUs (AMD EPYC, Intel Xeon).", "r²SCAN relaxation of the glass with its guest taken out, in VASP, 11 runs (112 atoms): 368 to 1,817 s each on 16 vCPUs (AMD EPYC, Intel Xeon).", "r²SCAN single points, saddles and vibrations along the guest's chains of hops, in VASP, 3 runs (113 atoms): 6,113 to 9,663 s each on 32 vCPUs (AMD EPYC).", "the guest in the host's atoms' places, on the learned potential PET-MAD-S 1.6, 3 runs (113 atoms): 1,550 to 2,160 s each on 32 vCPUs (AMD EPYC, Intel Xeon).", "r²SCAN single points of the guest's gas or crystal, in VASP (12 atoms): 258 s on 16 vCPUs (AMD EPYC).", "PBEsol single points of the guest's gas or crystal, in VASP (12 atoms): 180 s on 16 vCPUs (AMD EPYC).", "RPBE single points of the guest's gas or crystal, in VASP (12 atoms): 163 s on 16 vCPUs (AMD EPYC)."]}